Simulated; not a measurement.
{"material": "amorphous SiO₂/largely crystalline HfO₂ with an oxide layer of Zr, at 3.6×10¹⁴ cations/cm²", "family": "thinner and thicker dipole layers between amorphous silica and largely crystalline hafnia", "design": {"dopant": "Zr", "codopant": null, "share": 50, "cations": 4}, "added_cations_1e14_per_cm2": {"Zr": 3.63}, "method": "Learned potentials made this structure. NEP89 quenched the two films, and PET-MAD relaxed them, and then, with every mass set to 25 u, melted the middle of the stack at 5000 K, held it at 3200 K for 4.5 ps, cooled it to 1400 K in 9 ps and then to 100 K, and relaxed it. r²SCAN at 500 eV (PAW, Γ point, dipole correction) then relaxed it for up to 12 steps, towards 0.12 eV/Å. Atoms tagged 0 stayed where the potentials put them, and those tagged 2 moved as one body. The undoped stacks' and crystalline oxides' values were calculated beforehand in the DFT code, with the same PAW files. A threshold shift is the vacuum step of a blank, which is the same stack with a layer of HfO₂, less this stack's. The blank's layer has as many cations as this one. What HSE06 adds to the blank is taken from a blank with eight. No cell was tested for whether bonds still join the silica to the hafnia.", "check_against_measurements": "At this dose the method failed its check. With La, Al and Y, mean shifts from the blank were 0.165 V off, where predicting no shift gives 0.166, though the three came out in the measured order. From the stack with no layer, which wasn't the check's zero, they were 0.05 V off. The measured values were interpolated or scaled from other doses, and the other elements and quantities are unchecked at this one. No measured shift was compared for Zr.", "limits": "There is no silicon channel, gate metal or fixed charge, and the layer was put at the interface by hand. The potentials have no explicit long-range electrostatics. PET-MAD's energies favour large dipoles more than r²SCAN's do, so it probably exaggerates differences between layers. The slab's free faces can set its gap. The melt's height is fixed by an assumed volume for each oxide, which the added thickness mostly repeats.", "note": "This is one small glass. Its step scatters from glass to glass by 0.6 to 1.2 V, depending on the layer, so only the mean of many is a prediction. A state's shares are as the DFT code divides it among the atoms, and another division would give other shares.", "zero_of_the_shifts": "The blank only adds HfO₂ to HfO₂, which should shift nothing, yet its vacuum step lies 0.21 ± 0.05 V from that of the stack with no layer, for an unknown cause. So the zero of these shifts is unsure by about that much, and those from the blank were mostly more negative than the measured ones. This layer's mean shift is negative from the blank and positive from the stack with no layer, so the calculation doesn't show which way it moves a threshold.", "threshold_shift_of_all_cells_V": {"mean": -0.005, "standard_error": 0.066, "cells": 126, "mean_from_the_stack_with_no_layer": 0.207}, "r2SCAN": {"vacuum_step_hafnia_less_silica_eV": -1.905, "slab_gap_eV": 3.826, "highest_filled_state_shares": {"Si": 0.02, "O": 0.96, "Hf": 0.0, "Zr": 0.01}, "lowest_empty_state_shares": {"Si": 0.0, "O": 0.44, "Hf": 0.56, "Zr": 0.0}, "threshold_shift_V": 1.239, "largest_force_left_eV_per_angstrom": 0.098, "dopants": {"Zr": {"effective_coordination_number": 5.15, "oxygen_bond_angstrom": 2.069, "share_of_its_oxygens_on_Si": 0.56, "share_of_its_oxygens_on_Hf": 0.39}}, "Si_O_Si_bridges": 41, "oxygens_on_one_Si": 14, "O_O_bonds": 0}, "structure_from_the_learned_potentials": {"cell_angstrom": [10.5, 10.5, 28.0], "elements": "Si O Si O O O O O O Si O O Si O O O Si O O O Si O O O Si O O O O O Si O Si Si Si Si Si Si O O O O O Si Si O O O Si O O Si O Si Si O O Si O Si O O O O Si O O O O O Si O O O O Hf O O O O Hf O O Hf O Hf Hf O O O O O Hf O Hf O Hf O Hf Hf Hf O Hf O Hf O Hf O Hf O O Hf O O Hf O Hf O O O O O O Hf Hf Hf Hf O O O O Hf O O O O O O O O O Hf O O Zr O O O O Zr O Zr Zr O O O", "tags": "110101100111101110000000111110101111000111001001001010011001101110010001122221121222121211112112111212122211222112112211121112211222222211112212111111111111", "positions_angstrom": [[9.795, 2.229, 13.602], [5.623, 2.67, 13.201], [9.562, 9.841, 6.571], [10.203, 7.002, 11.54], [8.583, 8.67, 5.962], [10.474, 0.771, 14.049], [2.259, 0.431, 12.797], [3.155, 3.699, 8.126], [9.185, 4.072, 5.866], [4.172, 6.578, 10.874], [0.941, 8.89, 13.984], [0.192, 9.681, 11.686], [8.026, 7.934, 9.658], [2.905, 9.26, 7.858], [2.976, 10.249, 10.259], [6.703, 0.734, 11.77], [2.885, 8.858, 9.435], [1.441, 1.63, 7.561], [7.373, 2.01, 6.045], [2.531, 6.176, 7.576], [7.741, 3.559, 6.497], [5.068, 5.57, 7.855], [2.299, 7.861, 5.635], [6.284, 1.317, 8.317], [0.785, 10.205, 13.102], [0.962, 2.83, 9.776], [9.495, 8.636, 9.601], [5.621, 5.991, 11.348], [7.4, 7.408, 15.92], [8.574, 0.166, 7.587], [7.66, 9.014, 15.779], [7.752, 3.458, 8.152], [3.505, 0.103, 11.73], [7.242, 2.392, 9.26], [6.474, 6.114, 12.764], [5.757, 1.998, 11.727], [7.122, 0.737, 7.06], [2.515, 6.272, 5.958], [0.587, 4.054, 7.581], [9.006, 9.293, 16.7], [8.219, 2.34, 13.89], [4.128, 7.889, 9.884], [2.121, 0.061, 5.657], [1.067, 1.28, 5.992], [9.069, 5.856, 11.227], [4.037, 5.784, 5.481], [10.129, 0.573, 5.658], [1.524, 8.135, 9.94], [3.575, 5.255, 8.41], [0.416, 9.106, 7.082], [9.711, 4.439, 10.877], [7.108, 8.424, 6.661], [8.031, 5.728, 12.493], [5.492, 5.781, 6.295], [1.964, 9.177, 6.532], [7.242, 8.565, 10.901], [4.129, 1.62, 11.684], [1.657, 3.068, 8.298], [7.347, 8.009, 8.221], [10.025, 2.878, 10.578], [8.247, 6.344, 9.928], [6.373, 9.893, 6.502], [4.558, 9.564, 12.296], [3.476, 5.414, 9.989], [0.127, 8.364, 10.722], [0.985, 2.749, 5.283], [1.237, 5.369, 5.41], [8.725, 2.098, 9.935], [6.233, 7.219, 6.029], [6.572, 4.59, 5.969], [0.334, 4.105, 5.98], [6.088, 7.55, 13.328], [7.174, 4.898, 18.046], [2.426, 8.227, 20.896], [0.663, 3.293, 22.711], [4.175, 7.113, 21.183], [5.92, 5.706, 20.697], [4.419, 0.438, 14.749], [7.69, 9.566, 14.273], [7.679, 0.486, 22.648], [5.838, 4.041, 19.093], [4.171, 3.297, 22.71], [0.669, 0.484, 22.654], [4.168, 1.862, 21.185], [1.958, 1.817, 18.237], [0.675, 7.11, 21.19], [0.433, 4.74, 15.792], [7.666, 3.296, 22.707], [8.113, 4.386, 15.769], [5.814, 5.142, 13.934], [0.916, 7.2, 19.157], [10.241, 2.215, 12.036], [9.417, 4.446, 22.284], [0.049, 3.417, 14.408], [4.275, 9.445, 15.888], [2.413, 0.45, 20.7], [9.22, 9.185, 18.708], [2.245, 2.034, 15.682], [1.011, 0.843, 16.865], [2.416, 4.445, 22.285], [2.53, 8.932, 18.587], [5.918, 2.978, 20.89], [8.472, 3.091, 17.45], [4.167, 5.737, 22.651], [0.664, 1.86, 21.182], [4.181, 8.545, 22.711], [8.453, 6.237, 17.097], [2.415, 7.416, 17.237], [5.92, 4.447, 22.279], [7.674, 8.546, 22.709], [5.925, 8.23, 20.888], [2.418, 5.923, 18.586], [2.215, 9.677, 16.369], [9.418, 5.706, 20.704], [6.13, 0.664, 18.075], [9.789, 1.742, 17.009], [9.428, 9.698, 22.28], [9.428, 8.228, 20.896], [4.754, 2.204, 18.678], [3.149, 4.038, 13.435], [6.304, 9.719, 16.497], [0.679, 8.543, 22.717], [3.606, 7.787, 14.948], [3.305, 2.962, 17.276], [1.501, 7.754, 15.44], [7.67, 1.862, 21.178], [5.927, 9.695, 22.28], [7.382, 2.408, 19.063], [3.837, 7.294, 19.154], [5.922, 0.453, 20.697], [7.666, 5.738, 22.656], [7.674, 7.113, 21.184], [4.171, 0.486, 22.653], [2.416, 2.974, 20.899], [9.423, 0.453, 20.693], [2.411, 5.702, 20.701], [8.31, 7.384, 18.749], [9.846, 4.602, 17.561], [1.973, 4.513, 17.109], [4.076, 4.617, 18.437], [0.669, 5.735, 22.661], [2.426, 9.695, 22.285], [7.62, 10.231, 18.87], [9.417, 2.98, 20.891], [3.583, 2.242, 14.054], [3.295, 6.764, 12.213], [10.253, 6.668, 16.022], [0.677, 9.869, 18.45], [4.606, 3.164, 15.669], [6.574, 9.385, 12.563], [6.861, 2.04, 16.59], [3.726, 5.88, 13.881], [6.696, 3.262, 14.852], [4.237, 9.983, 17.973], [1.842, 5.887, 14.772], [6.228, 2.895, 10.444]]}, "structure_after_r2SCAN": {"cell_angstrom": [10.5, 10.5, 28.0], "elements": "Si O Si O O O O O O Si O O Si O O O Si O O O Si O O O Si O O O O O Si O Si Si Si Si Si Si O O O O O Si Si O O O Si O O Si O Si Si O O Si O Si O O O O Si O O O O O Si O O O O Hf O O O O Hf O O Hf O Hf Hf O O O O O Hf O Hf O Hf O Hf Hf Hf O Hf O Hf O Hf O Hf O O Hf O O Hf O Hf O O O O O O Hf Hf Hf Hf O O O O Hf O O O O O O O O O Hf O O Zr O O O O Zr O Zr Zr O O O", "tags": "110101100111101110000000111110101111000111001001001010011001101110010001122221121222121211112112111212122211222112112211121112211222222211112212111111111111", "positions_angstrom": [[9.966, 2.301, 13.618], [5.794, 2.746, 13.179], [9.562, 9.841, 6.571], [10.293, 7.038, 11.493], [8.583, 8.67, 5.962], [10.629, 0.845, 14.056], [2.348, 0.441, 12.783], [3.155, 3.699, 8.126], [9.185, 4.072, 5.866], [4.225, 6.613, 10.828], [1.046, 8.937, 14.016], [0.228, 9.718, 11.722], [8.086, 7.95, 9.629], [2.905, 9.26, 7.858], [3.105, 10.3, 10.25], [6.793, 0.745, 11.77], [2.956, 8.905, 9.435], [1.441, 1.63, 7.561], [7.373, 2.01, 6.045], [2.531, 6.176, 7.576], [7.741, 3.559, 6.497], [5.068, 5.57, 7.855], [2.299, 7.861, 5.635], [6.284, 1.317, 8.317], [0.883, 10.24, 13.114], [1.0, 2.814, 9.777], [9.532, 8.702, 9.611], [5.654, 5.973, 11.34], [7.686, 7.393, 15.911], [8.574, 0.166, 7.587], [7.916, 8.999, 15.742], [7.752, 3.458, 8.152], [3.595, 0.144, 11.74], [7.275, 2.381, 9.251], [6.598, 6.117, 12.699], [5.86, 2.027, 11.738], [7.122, 0.737, 7.06], [2.515, 6.272, 5.958], [0.587, 4.054, 7.581], [9.316, 9.276, 16.589], [8.409, 2.4, 13.977], [4.2, 7.91, 9.824], [2.121, 0.061, 5.657], [1.067, 1.28, 5.992], [9.182, 5.888, 11.15], [4.037, 5.784, 5.481], [10.129, 0.573, 5.658], [1.588, 8.22, 9.96], [3.575, 5.255, 8.41], [0.416, 9.106, 7.082], [9.782, 4.456, 10.825], [7.108, 8.424, 6.661], [8.147, 5.796, 12.417], [5.492, 5.781, 6.295], [1.964, 9.177, 6.532], [7.282, 8.52, 10.897], [4.227, 1.665, 11.744], [1.657, 3.068, 8.298], [7.347, 8.009, 8.221], [10.064, 2.884, 10.566], [8.361, 6.366, 9.852], [6.373, 9.893, 6.502], [4.65, 9.601, 12.294], [3.493, 5.44, 9.988], [0.183, 8.431, 10.719], [0.985, 2.749, 5.283], [1.237, 5.369, 5.41], [8.764, 2.1, 9.928], [6.233, 7.219, 6.029], [6.572, 4.59, 5.969], [0.334, 4.105, 5.98], [6.062, 7.518, 13.284], [7.812, 4.924, 18.241], [2.926, 8.351, 20.84], [1.163, 3.418, 22.655], [4.675, 7.237, 21.127], [6.42, 5.831, 20.641], [4.665, 0.596, 14.725], [7.846, 9.481, 14.203], [8.179, 0.611, 22.592], [6.315, 4.13, 19.067], [4.671, 3.422, 22.654], [1.169, 0.608, 22.598], [4.668, 1.986, 21.129], [2.243, 1.997, 18.297], [1.175, 7.234, 21.134], [0.987, 4.769, 15.695], [8.166, 3.42, 22.651], [8.145, 4.503, 15.83], [6.031, 5.171, 13.915], [1.439, 7.331, 19.108], [10.304, 2.26, 12.032], [9.917, 4.57, 22.228], [0.25, 3.515, 14.366], [4.554, 9.609, 15.86], [2.913, 0.574, 20.643], [9.608, 9.235, 18.588], [2.445, 2.298, 15.726], [1.34, 0.99, 16.902], [2.917, 4.569, 22.228], [2.934, 9.091, 18.636], [6.418, 3.102, 20.833], [8.792, 3.095, 17.342], [4.667, 5.861, 22.595], [1.165, 1.984, 21.126], [4.681, 8.669, 22.655], [8.855, 6.244, 17.009], [2.933, 7.649, 17.193], [6.42, 4.571, 22.222], [8.174, 8.67, 22.653], [6.425, 8.354, 20.832], [2.977, 6.114, 18.519], [2.508, 9.882, 16.285], [9.918, 5.83, 20.648], [6.502, 0.719, 18.108], [10.015, 1.614, 17.032], [9.928, 9.822, 22.224], [9.928, 8.352, 20.84], [5.12, 2.295, 18.762], [3.411, 4.222, 13.56], [6.608, 9.755, 16.49], [1.179, 8.667, 22.661], [3.854, 8.036, 14.839], [3.672, 3.083, 17.351], [1.783, 7.931, 15.483], [8.17, 1.986, 21.122], [6.428, 9.819, 22.224], [7.81, 2.413, 19.017], [4.368, 7.456, 19.112], [6.422, 0.577, 20.641], [8.166, 5.863, 22.6], [8.174, 7.237, 21.128], [4.671, 0.611, 22.597], [2.916, 3.098, 20.843], [9.923, 0.577, 20.637], [2.911, 5.826, 20.645], [8.778, 7.418, 18.684], [10.251, 4.508, 17.269], [2.442, 4.692, 17.125], [4.585, 4.746, 18.373], [1.169, 5.859, 22.605], [2.926, 9.82, 22.229], [8.004, 10.227, 18.827], [9.917, 3.104, 20.835], [3.768, 2.406, 14.052], [3.363, 6.89, 12.156], [10.672, 6.684, 16.054], [1.071, 9.947, 18.419], [4.872, 3.205, 15.705], [6.652, 9.396, 12.542], [7.105, 2.092, 16.618], [4.045, 6.172, 13.823], [6.856, 3.34, 14.858], [4.558, 10.184, 17.959], [2.219, 6.11, 14.76], [6.286, 2.907, 10.439]]}, "run_times": ["melt and quench of 2 cells with the learned potential PET-MAD, 64 runs (156 atoms): 1,876 to 5,556 s each on 4 vCPUs (AMD EPYC, Intel Xeon).", "r²SCAN relaxation, 128 runs (156 atoms): 100 to 693 s each on 16 vCPUs (AMD EPYC, Intel Xeon).", "HSE06 single point, 4 runs (156 atoms): 367 to 879 s each on 16 vCPUs (AMD EPYC, Intel Xeon)."]}